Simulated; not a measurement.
{"formula": "SrWNiP2", "space_group": "I-4m2", "property": "orbital make-up of the electronic states", "method": {"name": "r²SCAN, with Löwdin's projections of the states", "program": "our DFT code", "known_error": "In our tests on 61 crystals, our DFT code and VASP agreed within 0.05 eV on a centre and 1 point on a share nine times in ten, but another choice of orbitals often changes a share by 10 to 60% of itself, and typically moves a centre by 0.1 eV, or by 0.3 for an early metal's d and 0.7 for a metal's p."}, "notes": ["Our DFT code projects the states on free atoms' orbitals, made orthogonal by Löwdin's method, and our own script averages over energy, so counts and shares are approximate.", "A shell's centre is the mean energy of the middle 80% of its filled states, over all its element's atoms, and its marks are the means around their 10% and 90% points. Its count includes its share of the bonds, so a formally empty shell has one too.", "Energies are from the Fermi level, and states are counted down to −12 eV, or −17 for W 5d and P 3p. A shell may have gaps between its marks, so its centre is a mean and needn't be a level. Weight in a distant band can pull a mark far out, and the centre too.", "Densities of states are of both spins, and are converged to about 5%, except beside narrow peaks and in dips. Those at the Fermi level are averaged over about 0.1 eV, so beside a steep edge they take in its tail.", "The rest of the states lies in shells that aren't named, such as most elements' outer s, or in no orbital, as between the atoms. Most metals' empty p shells aren't projected on, so their neighbours' counts and shares take in part of that weight.", "The empty d shell of Sr is projected on for the shares, and not for the counts.", "The d shell of Sr is wide enough to take in part of the neighbours' states, so its weight at the Fermi level can be too high.", "These states are calculated without spin–orbit coupling, which would split W 5d."], "values": {"filled_shells": {"W 5d": {"electrons_per_atom": 5.4, "centre_eV": -3.02, "lower_mark_eV": -7.3, "upper_mark_eV": -0.3}, "Ni 3d": {"electrons_per_atom": 8.9, "centre_eV": -2.22, "lower_mark_eV": -4.3, "upper_mark_eV": -1.0}, "P 3p": {"electrons_per_atom": 3.9, "centre_eV": -4.34, "lower_mark_eV": -6.0, "upper_mark_eV": -1.9}}, "states_at_the_fermi_level_per_eV_per_atom": 0.43, "mean_states_per_eV_per_atom_in_ranges_from_the_fermi_level": {"−1.5 to 0 eV": 0.67, "−0.3 to 0 eV": 0.68, "0 to 0.3 eV": 0.36, "0 to 1.5 eV": 0.45}, "shares_at_the_fermi_level_percent": {"W 5d": 49, "Ni 3d": 15, "P 3p": 14, "Sr 4d": 11, "the rest": 10}, "states_at_the_fermi_level_per_eV_per_atom_of_its_element": {"Sr 4d": 0.24, "W 5d": 1.06, "Ni 3d": 0.33, "P 3p": 0.15}}, "structure": {"cell": {"a": 3.901, "c": 12.24}, "sites": [["Sr", "2a", 0, 0, 0], ["W", "2c", 0, 0.5, 0.25], ["Ni", "2d", 0, 0.5, 0.75], ["P", "4e", 0, 0, 0.3553]], "relaxed_in": "r²SCAN", "starting_structure": "a calculated one from the Alexandria database"}, "ground_state": {"method": "r²SCAN", "program": "our DFT code", "energy_above_hull_meV_per_atom": 41, "magnetic_order": "none"}, "notes_on_the_results": {"notes": ["Within 1.5 eV of the Fermi level the density of states, per eV and atom and averaged over about 0.1 eV, is highest (1.35) at −1.20 eV. It stays above half of that from −1.48 to −1.02 eV. Within 1.5 eV of the Fermi level it is lowest (0.28) at −0.75 eV."]}, "run_times": {"this_property": ["Our DFT code, r²SCAN single point with density of states, 2 runs (5 atoms, 10×10×10 k-mesh, 18×18×18 k-mesh for the density of states): 20 to 21 s each on 16 vCPUs (AMD EPYC).", "Of these, the runs added for the analysis of the shells (methods run: r²SCAN) used 5.3 vCPU-minutes.", "Of these, the runs added for the analysis of the Fermi level (methods run: r²SCAN) used 5.6 vCPU-minutes.", "A calculation may also rest on runs that weren't added for it."]}}